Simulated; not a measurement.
{"formula": "HfCrP", "space_group": "Pnma", "property": "magnetocrystalline anisotropy and orbital moments", "method": {"name": "r²SCAN with spin–orbit coupling, in the projected form, by second variation, summed by tetrahedra, without the spins' canting", "program": "dft", "known_error": "On 20 ferromagnetic metals in our tests, given their measured structures and orders, it had the measured easy direction for 16 and the anisotropy constant within a factor of two for 10, but another order can reverse its sign. r²SCAN has no unique form for spins that can tilt. On 60 random magnets with small cells, in the DFT code but with smearing, older PAW data and coarser k-meshes, the spin–orbit part in its multicollinear form, which we trust less, differed from the projected form's by a median of 21%, and had the other sign for 6."}, "notes": ["In the calculated order, spins are opposed in all of the Cr–Cr pairs at 2.69 Å and in none at 3.69 Å. The real crystal's pattern can be another.", "With so heavy an element, second variation can be a third off a self-consistent result.", "The anisotropy is for 0 K, and includes the dipolar energy. We haven't tested the orbital moments against measurements.", "The remaining notes are on the crystal's structure and ground state.", "r²SCAN puts the magnetic metals Cr, Fe and Co too low in energy beside many of their compounds, so one that has been made can seem unstable, most of all where that element is among its competing phases.", "r²SCAN can give a metal moments that are too large, or that the real one lacks, and can choose the wrong order."], "values": {"anisotropy_constant_MJ_per_m3": 0.87, "anisotropy_energy_meV_per_magnetic_atom": 0.24, "easy_axis": "c", "hard_axis": "b", "direction_is_clear_of_the_k_point_error": true, "orbital_moments_μB": {"spins along c": {"Hf": -0.01, "Cr": -0.005}, "spins along a": {"Hf": -0.005, "Cr": -0.002}}}, "structure": {"cell": {"a": 6.36, "b": 3.693, "c": 7.58}, "sites": [["Hf", "4c", 0.0289, 0.25, 0.173], ["Cr", "4c", 0.1379, 0.25, 0.5568], ["P", "4c", 0.2665, 0.25, 0.865]], "relaxed_in": "r²SCAN", "starting_structure": "a calculated one from the Materials Cloud three-dimensional crystals database, as copied in the data set Massive Atomic Diversity"}, "ground_state": {"method": "r²SCAN", "program": "dft", "energy_above_hull_meV_per_atom": 11, "magnetic_order": "antiferromagnetic"}, "notes_on_the_results": {"notes": ["Spin–orbit coupling is added to the collinear state by second variation. In r²SCAN the spin moments within atomic spheres are Hf ±0.09, Cr ±2.41 μB.", "The easiest direction is c. Spins along a cost 0.243 meV per magnetic atom more, and along b, the hardest, 0.699. The barrier between the first two is K = 0.87 MJ/m³, to within about 0.06 from the k-points and how they are summed.", "In meV per magnetic atom, the energy along a less that along c is made of +0.218 from spin–orbit coupling in second variation with smearing, +0.013 from removing the smearing and +0.011 from the dipolar fields between the atoms (without a sample's shape). Half the change in each element's spin–orbit energy is Hf +0.216, Cr +0.006, P −0.009. That splits what two elements cause together equally between them, and would add up to the first part if second order were exact.", "Orbital moments are means over a site's atoms, projected on orthogonalised (Löwdin) atomic orbitals, in second variation, and positive where parallel to the atom's spin.", "The dipolar part is summed over the spin density of the run without spin–orbit coupling. It leaves out each atom's field on itself, taking an atom to be all the points that lie nearest to it.", "In its projected form, r²SCAN sees the spin density only along the direction that is being tested, so a tilt of the spins away from that direction has no exchange field. Symmetry lets the spins cant when they lie along some of these directions. The projected form leaves out the energy of that canting, which can exceed the whole anisotropy, and reverse its sign.", "The finest k-mesh has 6,750 points. The directions' energies are summed on it by tetrahedra, which have no smearing but converge more slowly with the k-mesh. The density, the spin and orbital moments and the elements' shares have a Gaussian smearing of 0.1 eV. The PAW data and the cutoff, of 528 eV, are the defaults of the DFT code."]}, "run_times": {"this_property": ["r²SCAN single point (12 atoms, 250 k-points, spin-polarised): 60 s on 8 vCPUs (Intel Xeon).", "NumPy and SciPy, dipolar sum over the spin density: 7 s on 8 vCPUs (Intel Xeon).", "r²SCAN single point with force-theorem magnetic anisotropy, continued from the converged state, 2 runs (12 atoms, 250 k-points, spin-polarised): 6.4 min (2,000-point k-mesh for the non-self-consistent bands) and 17 min (6,750-point k-mesh for the non-self-consistent bands) on 8 vCPUs (Intel Xeon).", "Together these used 3.2 vCPU-hours."]}}